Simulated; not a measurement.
{"material": "amorphous SiO₂/largely crystalline HfO₂ with an oxide layer of 75% Ge and 25% Nb", "family": "dipole layers between amorphous silica and largely crystalline hafnia", "design": {"dopant": "Nb", "codopant": "Ge", "share": 75}, "added_cations_1e14_per_cm2": {"Ge": 5.44, "Nb": 1.81}, "method": "Learned potentials made this structure. NEP89 quenched the two films, and PET-MAD relaxed them, and then, with every mass set to 25 u, melted the middle of the stack at 5000 K, held it at 3200 K for 4.5 ps, cooled it to 1400 K in 9 ps and then to 100 K, and relaxed it. r²SCAN at 500 eV (PAW, Γ point, dipole correction) then relaxed it for up to 12 steps, towards 0.12 eV/Å. Atoms tagged 0 stayed where the potentials put them, and those tagged 2 moved as one body. The undoped stacks' and crystalline oxides' values were calculated beforehand in the DFT code, with the same PAW files. A threshold shift is the vacuum step of a blank, which is the same stack with a layer of HfO₂, less this stack's.", "check_against_measurements": "This method missed its check: for six elements, differences between mean shifts were 0.32 V off, where 0.25 was allowed and predicting no change gives 0.44. That supports a large change's direction, and not its size. The other quantities are unchecked. No measured shift was compared for Ge. No measured shift was compared for Nb.", "limits": "There is no silicon channel, gate metal or fixed charge, and the layer was put at the interface by hand. The potentials have no explicit long-range electrostatics. PET-MAD's energies favour large dipoles more than r²SCAN's do, so it probably exaggerates differences between layers. The slab's free faces can set its gap. The melt's height is fixed by an assumed volume for each oxide, which the added thickness mostly repeats.", "note": "This is one small glass. Its step scatters from glass to glass by 0.6 to 1.2 V, depending on the layer, so only the mean of many is a prediction. A state's shares are as the DFT code divides it among the atoms, and another division would give other shares.", "zero_of_the_shifts": "The blank only adds HfO₂ to HfO₂, which should shift nothing, yet its vacuum step lies 0.26 ± 0.05 V from that of the stack with no layer, for an unknown cause. So the zero of these shifts is unsure by about that much, and those from the blank were mostly more negative than the measured ones. This layer's mean shift is negative from the blank and positive from the stack with no layer, so the calculation doesn't show which way it moves a threshold.", "threshold_shift_of_all_cells_V": {"mean": -0.084, "standard_error": 0.078, "cells": 128, "mean_from_the_stack_with_no_layer": 0.18}, "r2SCAN": {"vacuum_step_hafnia_less_silica_eV": -3.249, "slab_gap_eV": 1.831, "highest_filled_state_shares": {"Si": 0.04, "O": 0.95, "Hf": 0.0, "Nb": 0.0, "Ge": 0.01}, "lowest_empty_state_shares": {"Si": 0.0, "O": 0.32, "Hf": 0.07, "Nb": 0.61, "Ge": 0.01}, "threshold_shift_V": 1.723, "largest_force_left_eV_per_angstrom": 0.11, "dopants": {"Ge": {"effective_coordination_number": 3.95, "oxygen_bond_angstrom": 1.752, "share_of_its_oxygens_on_Si": 0.41, "share_of_its_oxygens_on_Hf": 0.36}, "Nb": {"effective_coordination_number": 4.56, "oxygen_bond_angstrom": 1.908, "share_of_its_oxygens_on_Si": 0.22, "share_of_its_oxygens_on_Hf": 0.44}}, "Si_O_Si_bridges": 43, "oxygens_on_one_Si": 11, "O_O_bonds": 0}, "structure_from_the_learned_potentials": {"cell_angstrom": [10.5, 10.5, 30.0], "elements": "Si Si O O Si O Si O Si Si O O O O O O Si O O Si O O Si O O O O O Si O O O O Si O O Si Si O O Si O Si Si O O Si Si O O O O O O Si O O O O O O O Si O O Si O Si Si O O Si O O O Hf Hf O Hf Hf O Hf Hf O O O O O O Hf O O O O O O O O O Hf Hf O O O Hf Hf O O O Hf O O O O Hf O Hf O O Hf Hf O Hf Hf Hf Hf O O O O O Hf O Hf O O O O O Hf O O O Hf O O O O O Nb Ge Nb O O O O Ge O O O O Ge Ge Ge O O O Ge O", "tags": "1010111100011110001000011011000000011001111000111010100111000110000100011122122211121221221112212221211211121222212111221211212111222211212111221111111111111111111111111", "positions_angstrom": [[10.222, 5.011, 11.469], [3.743, 7.962, 6.511], [9.814, 8.329, 13.475], [6.683, 7.696, 8.406], [8.219, 5.461, 13.588], [1.286, 7.928, 9.778], [5.924, 9.453, 12.233], [2.73, 5.63, 9.589], [7.82, 4.75, 7.564], [2.595, 2.684, 7.84], [5.491, 1.182, 6.677], [0.213, 3.776, 12.699], [4.894, 5.599, 13.115], [5.309, 0.08, 13.213], [5.838, 9.867, 10.693], [7.615, 5.301, 9.082], [2.109, 6.927, 8.82], [10.08, 1.79, 8.676], [6.177, 6.579, 10.864], [6.416, 6.373, 9.29], [4.412, 10.348, 8.639], [3.906, 3.559, 8.159], [4.159, 0.345, 7.103], [7.464, 9.102, 12.46], [5.077, 8.122, 12.581], [9.396, 4.462, 7.4], [2.628, 2.995, 12.1], [4.321, 1.411, 10.877], [6.806, 7.455, 6.794], [1.114, 6.364, 7.688], [6.284, 1.548, 9.174], [2.072, 2.208, 9.276], [2.573, 7.153, 5.658], [4.028, 4.717, 9.28], [5.128, 5.672, 8.627], [0.119, 3.951, 10.198], [10.144, 7.839, 9.911], [6.64, 1.864, 7.608], [7.368, 5.939, 6.538], [0.77, 6.102, 12.293], [8.627, 0.73, 14.682], [10.288, 8.854, 18.224], [9.064, 9.293, 12.451], [9.496, 8.738, 6.866], [3.752, 9.564, 6.211], [1.523, 3.654, 7.167], [1.132, 2.508, 12.538], [0.53, 2.406, 9.859], [4.556, 4.045, 10.649], [0.493, 5.216, 5.471], [7.187, 6.685, 13.334], [6.892, 3.44, 7.331], [3.154, 3.681, 14.844], [9.544, 8.254, 8.427], [1.056, 6.641, 6.096], [9.79, 6.347, 10.374], [9.642, 9.033, 10.957], [0.575, 1.594, 11.285], [3.296, 7.754, 8.075], [2.926, 1.389, 6.95], [8.011, 1.134, 7.211], [9.118, 0.265, 13.215], [4.118, 2.821, 11.594], [10.473, 7.84, 5.914], [5.292, 7.533, 6.178], [9.605, 1.288, 7.182], [10.063, 10.273, 6.801], [5.205, 0.557, 9.84], [0.107, 3.94, 6.463], [7.954, 8.522, 6.324], [10.096, 2.412, 6.074], [5.853, 6.722, 12.432], [0.667, 9.506, 20.812], [6.022, 0.57, 19.023], [1.907, 4.074, 22.712], [8.627, 0.573, 24.094], [5.031, 7.434, 16.943], [4.625, 7.579, 22.519], [3.38, 0.576, 24.104], [6.041, 2.325, 22.994], [0.523, 3.849, 18.78], [1.802, 9.394, 18.784], [1.908, 5.586, 19.116], [9.878, 4.078, 22.508], [0.609, 2.258, 20.829], [9.877, 0.576, 22.512], [4.676, 2.329, 24.47], [5.767, 9.302, 20.925], [4.626, 0.579, 22.516], [0.794, 5.826, 22.994], [6.466, 6.116, 17.008], [5.686, 3.072, 15.687], [7.609, 8.921, 17.383], [9.875, 7.577, 22.509], [1.906, 7.578, 22.714], [7.861, 2.872, 17.286], [9.924, 2.328, 24.468], [7.484, 9.326, 24.518], [7.484, 5.821, 24.523], [7.111, 2.42, 19.049], [6.041, 9.326, 22.996], [0.599, 0.71, 18.704], [3.854, 6.329, 15.765], [2.234, 2.326, 24.529], [7.164, 9.272, 19.333], [9.794, 0.575, 20.369], [3.376, 9.189, 20.104], [2.235, 9.326, 24.528], [8.271, 7.199, 19.51], [3.379, 7.576, 24.106], [7.156, 0.575, 22.702], [4.626, 4.083, 22.518], [1.906, 0.576, 22.716], [2.655, 8.495, 17.156], [0.793, 2.325, 22.997], [5.466, 2.338, 20.837], [6.895, 5.838, 18.904], [5.809, 5.859, 20.776], [9.925, 9.322, 24.468], [8.63, 7.572, 24.095], [9.809, 3.888, 20.427], [7.483, 2.323, 24.517], [4.566, 0.432, 20.39], [4.297, 7.412, 20.373], [0.792, 9.325, 22.997], [10.004, 7.764, 20.317], [7.156, 4.076, 22.704], [1.893, 2.207, 16.754], [1.461, 7.45, 14.765], [0.238, 5.736, 20.726], [7.153, 7.574, 22.71], [3.379, 4.075, 24.105], [9.925, 5.823, 24.465], [8.629, 4.073, 24.093], [8.221, 4.43, 19.424], [8.492, 2.197, 20.533], [4.676, 5.826, 24.48], [8.644, 9.398, 20.693], [2.233, 5.826, 24.525], [4.519, 4.198, 20.427], [1.401, 7.517, 19.476], [5.788, 3.992, 18.882], [4.678, 9.328, 24.474], [6.039, 5.823, 23.001], [1.416, 1.642, 13.942], [9.472, 5.868, 14.533], [1.416, 5.846, 17.205], [7.033, 0.627, 15.18], [5.273, 9.007, 15.766], [1.693, 2.287, 18.583], [2.254, 6.974, 16.211], [4.875, 4.177, 14.357], [3.913, 0.9, 15.453], [7.215, 4.484, 14.49], [8.528, 0.471, 18.643], [5.746, 7.818, 18.904], [7.463, 3.096, 15.63], [3.809, 6.4, 18.581], [3.04, 0.976, 19.156], [2.95, 3.637, 19.311], [5.042, 2.943, 12.973], [0.206, 6.857, 13.734], [2.608, 2.019, 15.15], [5.361, 0.013, 14.956], [3.161, 5.764, 20.871], [8.786, 2.346, 14.76], [8.674, 4.952, 12.141], [9.092, 9.814, 17.341], [9.55, 10.489, 15.823]]}, "structure_after_r2SCAN": {"cell_angstrom": [10.5, 10.5, 30.0], "elements": "Si Si O O Si O Si O Si Si O O O O O O Si O O Si O O Si O O O O O Si O O O O Si O O Si Si O O Si O Si Si O O Si Si O O O O O O Si O O O O O O O Si O O Si O Si Si O O Si O O O Hf Hf O Hf Hf O Hf Hf O O O O O O Hf O O O O O O O O O Hf Hf O O O Hf Hf O O O Hf O O O O Hf O Hf O O Hf Hf O Hf Hf Hf Hf O O O O O Hf O Hf O O O O O Hf O O O Hf O O O O O Nb Ge Nb O O O O Ge O O O O Ge Ge Ge O O O Ge O", "tags": "1010111100011110001000011011000000011001111000111010100111000110000100011122122211121221221112212221211211121222212111221211212111222211212111221111111111111111111111111", "positions_angstrom": [[10.26, 4.992, 11.452], [3.743, 7.962, 6.511], [9.855, 8.277, 13.471], [6.683, 7.696, 8.406], [8.266, 5.438, 13.581], [1.302, 7.928, 9.78], [5.996, 9.405, 12.19], [2.727, 5.625, 9.59], [7.82, 4.75, 7.564], [2.595, 2.684, 7.84], [5.491, 1.182, 6.677], [0.264, 3.756, 12.711], [4.95, 5.539, 13.103], [5.468, 0.064, 13.185], [5.875, 9.836, 10.663], [7.615, 5.301, 9.082], [2.109, 6.927, 8.82], [10.08, 1.79, 8.676], [6.207, 6.571, 10.87], [6.416, 6.373, 9.29], [4.412, 10.348, 8.639], [3.906, 3.559, 8.159], [4.159, 0.345, 7.103], [7.524, 9.01, 12.408], [5.125, 8.1, 12.598], [9.396, 4.462, 7.4], [2.676, 2.968, 12.124], [4.322, 1.368, 10.87], [6.806, 7.455, 6.794], [1.114, 6.364, 7.688], [6.284, 1.548, 9.174], [2.072, 2.208, 9.276], [2.573, 7.153, 5.658], [4.028, 4.717, 9.28], [5.128, 5.672, 8.627], [0.134, 3.931, 10.201], [10.166, 7.815, 9.886], [6.64, 1.864, 7.608], [7.368, 5.939, 6.538], [0.816, 6.073, 12.281], [8.744, 0.651, 14.628], [10.529, 8.746, 18.142], [9.118, 9.227, 12.416], [9.496, 8.738, 6.866], [3.752, 9.564, 6.211], [1.523, 3.654, 7.167], [1.171, 2.483, 12.529], [0.538, 2.39, 9.853], [4.563, 4.03, 10.639], [0.493, 5.216, 5.471], [7.214, 6.645, 13.358], [6.892, 3.44, 7.331], [3.29, 3.573, 14.836], [9.544, 8.254, 8.427], [1.056, 6.641, 6.096], [9.822, 6.328, 10.371], [9.695, 9.004, 10.935], [0.598, 1.58, 11.282], [3.296, 7.754, 8.075], [2.926, 1.389, 6.95], [8.011, 1.134, 7.211], [9.187, 0.199, 13.152], [4.144, 2.789, 11.56], [10.473, 7.84, 5.914], [5.292, 7.533, 6.178], [9.605, 1.288, 7.182], [10.063, 10.273, 6.801], [5.223, 0.534, 9.832], [0.107, 3.94, 6.463], [7.954, 8.522, 6.324], [10.096, 2.412, 6.074], [5.889, 6.691, 12.435], [0.922, 9.368, 20.725], [6.272, 0.416, 18.924], [2.16, 3.926, 22.613], [8.879, 0.424, 23.995], [5.239, 7.284, 16.836], [4.878, 7.43, 22.419], [3.633, 0.427, 24.004], [6.294, 2.176, 22.894], [0.766, 3.724, 18.702], [2.049, 9.265, 18.696], [2.156, 5.454, 19.018], [10.13, 3.929, 22.409], [0.868, 2.118, 20.741], [10.129, 0.427, 22.412], [4.929, 2.18, 24.371], [6.033, 9.145, 20.825], [4.878, 0.43, 22.417], [1.046, 5.677, 22.894], [6.681, 5.967, 16.897], [5.811, 2.909, 15.618], [7.884, 8.764, 17.276], [10.127, 7.428, 22.41], [2.159, 7.428, 22.614], [8.041, 2.767, 17.2], [10.177, 2.179, 24.369], [7.737, 9.178, 24.418], [7.736, 5.672, 24.424], [7.348, 2.278, 18.96], [6.293, 9.177, 22.896], [0.843, 0.58, 18.621], [4.011, 6.242, 15.66], [2.486, 2.177, 24.43], [7.431, 9.112, 19.218], [10.042, 0.432, 20.269], [3.651, 9.043, 19.979], [2.487, 9.177, 24.429], [8.52, 7.065, 19.414], [3.631, 7.427, 24.006], [7.408, 0.426, 22.603], [4.879, 3.934, 22.419], [2.158, 0.427, 22.616], [2.863, 8.37, 17.086], [1.046, 2.176, 22.898], [5.73, 2.194, 20.739], [7.15, 5.699, 18.781], [6.076, 5.721, 20.678], [10.178, 9.173, 24.369], [8.882, 7.423, 23.996], [10.053, 3.754, 20.326], [7.735, 2.174, 24.418], [4.829, 0.28, 20.282], [4.566, 7.273, 20.273], [1.045, 9.176, 22.898], [10.255, 7.622, 20.212], [7.409, 3.927, 22.604], [2.101, 2.071, 16.711], [1.508, 7.394, 14.764], [0.484, 5.596, 20.649], [7.405, 7.424, 22.611], [3.631, 3.926, 24.005], [10.177, 5.674, 24.366], [8.882, 3.924, 23.994], [8.469, 4.295, 19.335], [8.755, 2.058, 20.434], [4.928, 5.677, 24.381], [8.896, 9.257, 20.601], [2.485, 5.677, 24.425], [4.774, 4.064, 20.321], [1.644, 7.384, 19.393], [6.034, 3.863, 18.791], [4.93, 9.179, 24.375], [6.291, 5.674, 22.902], [1.47, 1.589, 13.923], [9.512, 5.838, 14.539], [1.647, 5.736, 17.138], [7.193, 0.47, 15.204], [5.435, 8.92, 15.75], [1.937, 2.158, 18.528], [2.424, 6.888, 16.117], [5.002, 4.086, 14.302], [4.013, 0.754, 15.384], [7.284, 4.416, 14.454], [8.776, 0.333, 18.55], [5.999, 7.669, 18.789], [7.57, 3.014, 15.559], [4.065, 6.255, 18.493], [3.288, 0.851, 19.102], [3.21, 3.518, 19.202], [5.118, 2.88, 12.908], [0.249, 6.81, 13.719], [2.744, 1.908, 15.058], [5.509, -0.082, 14.914], [3.422, 5.632, 20.777], [8.861, 2.27, 14.657], [8.721, 4.936, 12.137], [9.338, 9.698, 17.224], [9.755, 10.462, 15.741]]}, "run_times": ["melt and quench of 2 cells with the learned potential PET-MAD, 64 runs (169 atoms): 3,325 to 6,371 s each on 4 vCPUs (AMD EPYC, Intel Xeon).", "r²SCAN relaxation, 128 runs (169 atoms): 109 to 1,990 s each on 16 vCPUs (AMD EPYC, Intel Xeon).", "HSE06 single point, 4 runs (169 atoms): 419 to 728 s each on 16 vCPUs (AMD EPYC, Intel Xeon)."]}